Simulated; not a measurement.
{"formula": "K2CdFeF6", "space_group": "I4/mmm", "property": "magnetic ground state among collinear orders", "method": {"name": "r²SCAN+U (U = 2.5 eV on Fe)", "program": "dft", "known_error": "On oxides and halides with a U in our tests, it told rightly whether a magnet has a net moment or is an antiferromagnet in 158 of 184, missed measured ordered moments by 0.3 μB on average, and gave an order to 10 of 11 that really have none. Its competing phases and elements may have used any of our builds. Put on one zero, their energies agreed within 0.13 meV per atom in nine of ten, but about one magnetic run in fifty ended in another state."}, "notes": ["The moments are spins alone, and a site's is that within a sphere whose radius is about 0.4 of its atom's shortest bond.", "A label such as F1 counts that element's sites, in the structure's order.", "In our tests on five chlorides and bromides, the gap in r²SCAN with a U was up to 1.5 eV too narrow. We have tested no fluoride, whose gap may be several eV too narrow."], "caution": "Some of these results are doubtful; see the notes after them.", "structure": {"cell": {"a": 6.048, "c": 8.409}, "sites": [["K", "4d", 0, 0.5, 0.25], ["Cd", "2a", 0, 0, 0], ["Fe", "2b", 0, 0, 0.5], ["F", "4e", 0, 0, 0.2628], ["F", "8h", 0.256, 0.256, 0]], "relaxed_in": "r²SCAN+U (U = 2.5 eV on Fe)", "starting_structure": "a calculated one from the Alexandria database"}, "values": {"magnetic_order": "antiferromagnetic", "kind_of_order_is_decided_in_this_method": true, "net_moment_μB_per_formula_unit": 0.0, "site_moments_μB": {"Fe": [3.43, -3.43], "F1": [0.04, -0.04]}, "list_of_orders": [{"order": "the ground state's order (spins opposed in all of the Fe–Fe pairs at 6.00 Å and none at 6.05 Å)", "energy_meV_per_magnetic_atom": -3.3}, {"order": "spins opposed in half of the Fe–Fe pairs at 6.00 Å and all at 6.05 Å", "energy_meV_per_magnetic_atom": -3.0}, {"order": "spins opposed in half of the Fe–Fe pairs at 6.00 Å and half at 6.05 Å", "energy_meV_per_magnetic_atom": -2.2}, {"order": "parallel spins", "energy_meV_per_magnetic_atom": 0}]}, "ground_state": {"method": "r²SCAN+U", "program": "dft", "energy_above_hull_meV_per_atom": 15}, "notes_on_the_results": {"notes": ["By their coarse meshes of k-points, the list's energies can be several meV off.", "Spins are opposed in all of the Fe–Fe pairs at 6.00 Å and in none at 6.05 Å. The spins form alternating (001) layers, 4.2 Å apart.", "This is the lowest state found from five collinear starts. The list's distances and energies, per Fe, are from rougher runs with fewer k-points, on the structure relaxed from parallel spins. With the full k-points, and relaxed only where that promised a gain, this state lies 3.3 meV per Fe below parallel spins. Relaxing this order promised next to no gain, so its structure is the one to which the parallel start relaxed. The list leaves out the state without moments, which lies at +2048.", "The electrons with a U may settle in several states, and this is the lowest that a search found in this cell."]}}